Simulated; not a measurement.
{"formula": "YRh2Al10", "space_group": "Cmcm", "property": "relaxed structure and formation energy", "method": {"name": "r²SCAN", "program": "dft", "known_error": "On alloys and other crystals with few anions or none in our tests, it missed measured formation enthalpies by 0.05 eV per atom and volumes by 1.5% on average. Its competing phases and elements may have used any of our builds. Put on one zero, their energies agreed within 0.13 meV per atom in nine of ten, but about one magnetic run in fifty ended in another state."}, "notes": ["A learned potential took the relaxation's first steps, and DFT finished it. No distortion of lower symmetry was looked for, except any that an order of spins or orbitals brings, so the crystal may be unstable against one.", "The hull is built from a list of measured and predicted phases of these elements, in the same method. Most of those were relaxed by a learned potential and then loosely by DFT, which in a few left the potential's cell as it was.", "In our tests the cohesive energies of 22 transition metals missed by 0.4 eV per atom on average, and a compound carries its elements' errors in proportion.", "The states at the Fermi level are averaged over about 0.1 eV.", "A label such as Al1 counts that element's sites, in the structure's order.", "The formation energy is relative to hcp Y (ferromagnetic in r²SCAN, unlike the real metal; the moments lower that metal by about 40 meV per Y atom), fcc Rh and fcc Al.", "Our list of phases has no other structure of this formula, so none was compared."], "structure": {"cell": {"a": 8.984, "b": 10.213, "c": 9.085}, "sites": [["Y", "4c", 0, 0.1269, 0.25], ["Rh", "8d", 0.25, 0.25, 0], ["Al", "8e", 0.2221, 0, 0], ["Al", "8f", 0, 0.1553, 0.6016], ["Al", "8f", 0, 0.3791, 0.0535], ["Al", "8g", 0.1471, 0.6274, 0.25], ["Al", "8g", 0.2291, 0.368, 0.25]], "relaxed_in": "r²SCAN", "before_relaxation": {"source": "a calculated one from the Alexandria database", "space_group": "Cmcm", "cell": {"a": 9.048, "b": 10.265, "c": 9.165}, "sites": [["Y", "4c", 0, 0.1279, 0.25], ["Rh", "8d", 0.25, 0.25, 0], ["Al", "8e", 0.2209, 0, 0], ["Al", "8f", 0, 0.153, 0.6018], ["Al", "8f", 0, 0.3781, 0.0513], ["Al", "8g", 0.1476, 0.6279, 0.25], ["Al", "8g", 0.2261, 0.3682, 0.25]]}}, "values": {"formation_energy_eV_per_atom": -0.609, "energy_above_hull_meV_per_atom": 0, "cohesive_energy_eV_per_atom": 4.53, "band_gap_eV": 0.0, "states_at_fermi_level_per_eV_per_atom": 0.29, "unenhanced_sommerfeld_coefficient_mJ_per_K2_per_mol_of_atoms": 0.69, "density_g_per_cm3": 4.5, "volume_Å3_per_atom": 16.03, "magnetic_order": "none", "dimensions_of_bonding": 3, "is_polar": false, "nearest_neighbours_Å": {"Rh–Al": 2.57, "Al–Al": 2.64, "Y–Al": 3.13}, "neighbours": {"Y": "16 Al at 3.13 to 3.59 Å and 4 Rh at 3.43 Å", "Rh": "10 Al at 2.57 to 2.75 Å and 2 Y at 3.43 Å [icosahedron]", "Al1": "2 Rh at 2.57 Å, 8 Al at 2.68 to 2.87 Å and 2 Y at 3.29 Å [distorted icosahedron]", "Al2": "2 Rh at 2.61 Å, 8 Al at 2.69 to 2.91 Å and 2 Y at 3.18 and 3.21 Å", "Al3": "2 Rh at 2.65 Å, 8 Al at 2.65 to 3.06 Å and 1 Y at 3.13 Å", "Al4": "9 Al at 2.64 to 3.06 Å, 2 Rh at 2.75 Å and 1 Y at 3.17 Å", "Al5": "2 Rh at 2.58 Å, 8 Al at 2.68 to 2.79 Å and 2 Y at 3.21 and 3.59 Å"}, "lowest_mixture_of_other_formulas": [{"formula": "Y2Rh3Al9", "space_group": "Cmcm", "share_of_atoms": 0.538, "formation_energy_eV_per_atom": -0.894, "structure_is_from": "the Materials Project"}, {"formula": "Al", "share_of_atoms": 0.25}, {"formula": "Rh2Al9", "space_group": "P2_1/c", "share_of_atoms": 0.211, "formation_energy_eV_per_atom": -0.517, "structure_is_from": "the Materials Project"}], "energy_above_that_mixture_meV_per_atom": -18}, "notes_on_the_results": {"notes": ["The relaxed crystal is itself among the listed phases, one from Alexandria.", "No moments survive from a start with parallel spins."]}, "run_times": {"relaxation_and_ground_state": ["The learned potential PET-MAD, first guess at the structure, which DFT may not use (26 atoms): 14 s on 4 vCPUs (AMD EPYC).", "r²SCAN single point (26 atoms, 32 k-points, spin-polarised): 35 s on 4 vCPUs (Intel Xeon).", "r²SCAN single point, 3 runs (26 atoms): from 9 s (96 k-points, light settings) to 20 s (240 k-points) on 16 vCPUs (Intel Xeon), summing to 48 s.", "r²SCAN relaxation (26 atoms, 108 k-points, 5 steps): 10 s on 16 vCPUs (AMD EPYC).", "r²SCAN single point with band energies (26 atoms, 108 k-points, bands at 103 k-points): 24 s on 16 vCPUs (AMD EPYC).", "Together these used 25 vCPU-minutes."]}}